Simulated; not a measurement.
{"formula": "Pb4Zr3TiO12", "space_group": "P1", "property": "band gap", "method": {"name": "HSE06, without phonons or spin–orbit coupling, but for the values that name the coupling", "program": "dft", "known_error": "In our tests on 25 oxides of early transition metals to which it gave 2 to 4 eV, HSE06 missed the measured gap, mostly an edge of absorption, by 0.4 eV on average, and was usually too wide."}, "notes": ["Whether the gap is direct is left open, since the calculated cell is nearly 4 copies of a smaller one, whose bands it folds together.", "The change that spin–orbit coupling makes to the gap is from HSE06 made self-consistent with it."], "values": {"band_gap_eV": 3.97, "gap_type": null, "least_direct_gap_eV": null, "band_gap_with_spin_orbit_eV": 3.7}, "structure": {"cell": {"a": 5.81, "b": 5.876, "c": 10.075, "alpha": 73.4, "beta": 90.15, "gamma": 60.12}, "sites": [["Pb", "1a", 0, 0, 0], ["Pb", "1a", 0.2376, 0.5019, 0.7444], ["Pb", "1a", 0.4798, 0.0087, 0.476], ["Pb", "1a", 0.7277, 0.5178, 0.2364], ["Zr", "1a", 0.1369, 0.6946, 0.3721], ["Zr", "1a", 0.6442, 0.6903, 0.8777], ["Zr", "1a", 0.892, 0.1885, 0.6255], ["Ti", "1a", 0.3901, 0.1994, 0.1219], ["O", "1a", 0.0122, 0.8871, 0.5159], ["O", "1a", 0.0321, 0.3847, 0.0228], ["O", "1a", 0.0361, 0.3901, 0.4848], ["O", "1a", 0.2971, 0.8864, 0.7402], ["O", "1a", 0.3059, 0.9024, 0.2602], ["O", "1a", 0.3111, 0.3876, 0.2541], ["O", "1a", 0.5038, 0.9061, 0.0148], ["O", "1a", 0.5144, 0.39, 0.5116], ["O", "1a", 0.5263, 0.3901, -0.0004], ["O", "1a", 0.7748, 0.9036, 0.2382], ["O", "1a", 0.8227, 0.8853, 0.7706], ["O", "1a", 0.82, 0.3858, 0.7708]], "relaxed_in": "r²SCAN", "starting_structure": "a calculated one from the Materials Project"}, "ground_state": {"method": "r²SCAN", "program": "dft", "energy_above_hull_meV_per_atom": 35, "band_gap_eV": 3.17, "band_gap_with_spin_orbit_eV": 3.07, "magnetic_order": "none"}, "run_times": {"this_property": ["HSE06 single point with band energies, 2 runs (20 atoms): 51 s (24 k-points, bands at 7 k-points) and 57 s (18 k-points, bands at 4 k-points) on 16 vCPUs (AMD EPYC).", "HSE06+SOC single point with band energies (20 atoms, 18 k-points, bands at 4 k-points): 3.1 min on 32 vCPUs (AMD EPYC).", "Together these used 2.2 vCPU-hours."]}}